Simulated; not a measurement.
{"conductor": "Al3Sc (L12)", "boundary": "Σ5 (210)[001] symmetric tilt boundary", "disorientation_deg": 36.9, "guest": "B as an interstitial", "series": ["The resistance that guests add to the Σ5 (210)[001] symmetric tilt boundary of Al3Sc (L12)", "The resistance that B adds to conductors' grain boundaries"], "method": "Landauer transmission at zero bias between two semi-infinite perfect crystals, from plane-wave PAW DFT in our DFT code, in r²SCAN, PBEsol and LAK (the meta-GGA of Lebeda, Aschebrock and Kümmel), all on one structure. The junction's potential comes from a slab of 107 atoms, with about 15 Å or more of each crystal, k-points that span 38 Å or more, a Gaussian smearing of 0.1 eV and no search for lower electronic states. Each crystal's potential comes from a bulk run of its own. The plane waves fade out smoothly around 330 eV in r²SCAN, 300 eV in PBEsol and 570 eV in LAK. The conductance per area, G, is averaged over the electrons' energies at 300 K, with the atoms at rest, and is summed over 943 inequivalent k-points in r²SCAN, which the program refined. With G₁ and G₂ the perfect crystals' ballistic conductances, the specific resistance is 1/G − (1/G₁ + 1/G₂)/2, a formula that takes the arriving electrons' directions to be randomised. 1 fΩ m² is 10⁻¹⁵ Ω m². Those sizes and methods are of the cell with 2.68 guests per nm². The clean boundary has the same cutoffs, in its own repeat.", "structure_found_by": "The clean boundary is flat, ordered and at 0 K. 1,721 trials on interatomic potentials, ranked by the learned potential PET-MAD, proposed its forms, at the crystal's own composition. r²SCAN relaxed the best in a periodic bicrystal, whose boundaries are about 13 Å apart, and this is the lowest that ended soundly, or the simplest that ties with it. It was then set between two perfect crystals at r²SCAN's lattice, which were held at the offset of that bicrystal's grains, and r²SCAN relaxed the 20 Å between them again, in a slab with about 7 Å or more of each. At 0.89 guests per nm², a learned potential proposed the guest's sites, r²SCAN relaxed 6 of them, and the lowest sound one was taken. Each denser cell starts from that site in a smaller repeat, with no new search, so it needn't be the lowest form at its coverage, and whether it would form wasn't calculated. Every cell was relaxed as a bicrystal with guests at one of its two boundaries, whose grains could part and slide, and then between perfect crystals as the clean one was. The guests are an ordered array, and not a random one. The dilute guest had no moment over 0.1 μB, so no cell has spin.", "tests": "On 15 ordered grain boundaries in 11 conductors, 25 Å of each crystal in the slab changed the resistance by at most 0.5%. Relaxing a region about 10 Å thicker around each of those boundaries changed its resistance by at most 2%. As a second code, SIESTA with TBtrans repeated 200 of our smaller ordered boundaries in PBEsol, on the same structures and by the same formula. Of those, 95 had a guest, and 183 were drawn at random. It gave no result on 2 more. Our DFT code's whole resistance differed from SIESTA's by a median 1.3%, and by at most 20%. In seven null tests, in which the guest was the host's own atom in a shaken supercell, the resistance came within 1.5% of the clean boundary's, and our margin for a real change is twice that. Without the refined run, what the guests add in the main method moved by a median 0.2% of the clean boundary's resistance, and by at most 3%, in 51 cells of 19 cases. A null test at copper's coherent twin was then 3.6% off, so without that run the margin is 7% at a boundary that reflects under a tenth.", "lab_check": "We found no usable measurement of what a known amount of an impurity adds to a boundary's resistance. On elemental metals' clean boundaries this method missed its lab check, as in earlier studies, since real polycrystals resisted up to several times as much.", "the_dilute_site": {"about": "In r²SCAN, PBEsol and RPBE, on r²SCAN's structures, scaled to each method's lattice, at a fixed length and at 0 K. A negative energy favours the boundary over the guest's lowest such site in the bulk. In 20 tests, twice the area moved such an energy by about 0.04 eV on average (3 to 6% of the mean size), and by 0.2 eV at most. The lab check above isn't of these energies.", "sort": "an added atom", "distance_from_the_boundary's_plane_A": 0.91, "segregation_energy_eV": {"r²SCAN": -0.89, "PBEsol": -0.97, "RPBE": -0.71}}, "by_coverage": [{"guests_per_nm2": 0.89, "guests'_spacing_along_their_rows_and_between_those_A": [9.1, 12.3], "doubts": ["Some of these results are doubtful; see the notes after them."], "results": {"r²SCAN": {"specific_resistance_fOhm_m2": 1.75, "conductance_per_fOhm_m2": 0.2872, "perfect_crystal's_ballistic_conductance_per_fOhm_m2": 0.576, "percent_of_channels_reflected": 50.1, "program's_estimate_of_the_k_sum's_error_in_the_conductance_percent": 0.9}, "PBEsol": {"specific_resistance_fOhm_m2": 1.69, "conductance_per_fOhm_m2": 0.2924, "perfect_crystal's_ballistic_conductance_per_fOhm_m2": 0.579, "percent_of_channels_reflected": 49.5, "program's_estimate_of_the_k_sum's_error_in_the_conductance_percent": 0.9}, "LAK": {"specific_resistance_fOhm_m2": 1.78, "conductance_per_fOhm_m2": 0.2841, "perfect_crystal's_ballistic_conductance_per_fOhm_m2": 0.574, "percent_of_channels_reflected": 50.5, "program's_estimate_of_the_k_sum's_error_in_the_conductance_percent": 0.9}}, "clean_boundary's_specific_resistance_fOhm_m2": {"r²SCAN": 1.54, "PBEsol": 1.48, "LAK": 1.56}, "added_resistance_fOhm_m2": {"r²SCAN": 0.21, "PBEsol": 0.21, "LAK": 0.22}, "added_as_percent_of_the_clean": {"r²SCAN": 14, "PBEsol": 14, "LAK": 14}, "agreement": "All 3 methods with a value have it raise the resistance, by 14%.", "in_r²SCAN": {"guest's_neighbours_within_1.25_times_its_shortest_bonds_A": {"Al": [2.35, 2.35, 2.53, 2.53, 2.54, 2.55], "Sc": [2.41, 2.54, 2.62]}, "widening_over_the_clean_boundary_A": 0.1, "grains'_slide_from_the_start_A": 0.11, "largest_change_in_a_distance_under_3.5_A_from_the_start_A": 0.08, "guest's_Bader_charge_e": "left out, as the program doubted its basins"}, "notes_on_the_results": {"doubts": ["In r²SCAN and PBEsol and LAK this cell or the clean one lacks the second, refined self-consistent run, so their difference is less sure."]}}, {"guests_per_nm2": 2.68, "guests'_spacing_along_their_rows_and_between_those_A": [4.1, 9.1], "doubts": ["Some of these results are doubtful; see the notes after them."], "results": {"r²SCAN": {"specific_resistance_fOhm_m2": 1.97, "conductance_per_fOhm_m2": 0.2696, "perfect_crystal's_ballistic_conductance_per_fOhm_m2": 0.576, "percent_of_channels_reflected": 53.2, "program's_estimate_of_the_k_sum's_error_in_the_conductance_percent": 0.6}, "PBEsol": {"specific_resistance_fOhm_m2": 1.92, "conductance_per_fOhm_m2": 0.2742, "perfect_crystal's_ballistic_conductance_per_fOhm_m2": 0.579, "percent_of_channels_reflected": 52.6, "program's_estimate_of_the_k_sum's_error_in_the_conductance_percent": 0.7}, "LAK": {"specific_resistance_fOhm_m2": 2.05, "conductance_per_fOhm_m2": 0.264, "perfect_crystal's_ballistic_conductance_per_fOhm_m2": 0.574, "percent_of_channels_reflected": 54.0, "program's_estimate_of_the_k_sum's_error_in_the_conductance_percent": 0.6}}, "clean_boundary's_specific_resistance_fOhm_m2": {"r²SCAN": 1.54, "PBEsol": 1.48, "LAK": 1.56}, "added_resistance_fOhm_m2": {"r²SCAN": 0.44, "PBEsol": 0.44, "LAK": 0.48}, "added_as_percent_of_the_clean": {"r²SCAN": 29, "PBEsol": 30, "LAK": 31}, "agreement": "All 3 methods with a value have it raise the resistance, by 29% to 31%.", "in_r²SCAN": {"guest's_neighbours_within_1.25_times_its_shortest_bonds_A": {"Al": [2.21, 2.28, 2.31, 2.39, 2.72], "Sc": [2.52, 2.59, 2.63]}, "widening_over_the_clean_boundary_A": 0.04, "grains'_slide_from_the_start_A": 0.36, "largest_change_in_a_distance_under_3.5_A_from_the_start_A": 0.71, "guest's_Bader_charge_e": "left out, as the program doubted its basins"}, "notes_on_the_results": {"doubts": ["From its start at the searched site the grains slid by 0.4 Å, and neighbours' distances changed by up to 0.7 Å. So the boundary has changed its form, and the added resistance includes that.", "In r²SCAN and PBEsol and LAK this cell or the clean one lacks the second, refined self-consistent run, so their difference is less sure."]}}], "the_boundary": {"about": "In r²SCAN, for the clean boundary in the periodic bicrystal. A bond joins unlike atoms within 3.61 Å. An atom is disturbed if its neighbours lie, as a root mean square, over a tenth of the shortest bond from their places in either grain.", "lattice_constants_A": [4.087, 4.087, 4.087], "energy_J_m2": 0.9, "excess_volume_A3_per_A2": 0.41, "repeat's_area_A2": 37.3, "the_boundary's_plane_is": "a glide plane", "disturbed_atoms_per_nm2": 26.8, "net_bonds_missing_per_nm2": 0.0, "shortest_distances_A": {"bicrystal": {"Al–Al": 2.56, "Al–Sc": 2.85, "Sc–Sc": 4.0}, "bulk": {"Al–Al": 2.89, "Al–Sc": 2.89, "Sc–Sc": 4.09}}}, "structure_at_2.68_guests_per_nm2": {"guest's_place_among_the_atoms_between_counted_from_0": 22, "repeat_in_the_plane_A": [[4.0866, 0.0, 0.0], [0.0, 9.1379, 0.0]], "lower_crystal": {"fills_the_heights_below_A": 3.405, "vectors_A": [[4.0866, 0.0, 0.0], [0.0, 9.1379, 0.0], [0.0, -3.6552, 1.8276]], "atoms_A": [["Sc", 0.017, 1.376, 4.776], ["Al", 2.06, -0.452, 5.69], ["Al", 2.06, 2.29, 6.603], ["Al", 0.017, 0.462, 7.517]]}, "atoms_between_A": [["Al", 0.018, 7.77, 3.866], ["Al", 2.06, 3.207, 3.879], ["Al", 2.062, 5.94, 4.782], ["Sc", 0.018, 1.38, 4.78], ["Al", 0.018, 4.119, 5.707], ["Al", 2.062, 8.684, 5.681], ["Sc", 0.023, 6.849, 6.609], ["Al", 2.06, 2.303, 6.615], ["Al", 0.022, 0.467, 7.524], ["Al", 2.065, 5.034, 7.555], ["Al", 2.072, 7.799, 8.402], ["Sc", 0.014, 3.201, 8.467], ["Al", 2.053, 1.395, 9.333], ["Al", 0.043, 5.931, 9.387], ["Sc", 0.03, 8.709, 10.258], ["Al", 2.047, 4.124, 10.372], ["Al", 2.111, 6.816, 10.946], ["Al", 4.047, 2.342, 11.309], ["Al", 2.09, 0.613, 11.942], ["Sc", 0.11, 5.35, 12.404], ["Al", 1.849, 3.079, 12.944], ["Al", 2.308, 7.628, 13.413], ["B", 3.852, 3.31, 13.841], ["Sc", 0.246, 0.734, 14.108], ["Al", 2.42, 5.095, 14.512], ["Al", 0.307, 6.953, 15.152], ["Al", 2.459, 2.345, 15.416], ["Al", 2.382, 8.764, 16.065], ["Sc", 0.379, 4.172, 16.2], ["Al", 0.372, 1.417, 17.075], ["Al", 2.416, 6.019, 17.098], ["Sc", 0.369, 7.835, 17.964], ["Al", 2.429, 3.274, 18.035], ["Al", 2.423, 0.524, 18.886], ["Al", 0.374, 5.103, 18.917], ["Al", 2.42, 6.94, 19.819], ["Sc", 0.383, 2.352, 19.831], ["Al", 0.381, 8.753, 20.724], ["Al", 2.425, 4.184, 20.751], ["Al", 2.426, 1.439, 21.653], ["Sc", 0.381, 6.016, 21.652], ["Al", 0.382, 3.268, 22.568], ["Al", 2.424, 7.841, 22.558]], "upper_crystal": {"fills_the_heights_above_A": 23.028, "vectors_A": [[-4.0866, 0.0, 0.0], [0.0, -9.1379, 0.0], [0.0, 3.6552, 1.8276]], "atoms_A": [["Sc", 4.469, 7.838, 18.002], ["Al", 2.426, 9.666, 18.916], ["Al", 2.426, 6.924, 19.829], ["Al", 4.469, 8.752, 20.743]]}}, "run_times": ["r²SCAN relaxation between two leads, in our DFT code (74 atoms): 8 s on one H200.", "r²SCAN relaxation of a bicrystal and its third vector, in our DFT code (169 atoms): 115 s on 32 vCPUs (Intel Xeon).", "r²SCAN relaxation of a bicrystal and its third vector, in our DFT code (168 atoms): 9 s on one H200.", "r²SCAN relaxation between two leads, in our DFT code (223 atoms): 16 s on one H100.", "r²SCAN transmission in our DFT code (319 atoms): 327 s on one H100.", "PBEsol transmission in our DFT code (319 atoms): 278 s on one H100.", "LAK transmission in our DFT code (319 atoms): 532 s on one H100.", "r²SCAN transmission in our DFT code, 2 runs (106 to 107 atoms): 943 to 1,678 s each on 32 vCPUs (AMD EPYC, Intel Xeon).", "PBEsol transmission in our DFT code, 2 runs (106 to 107 atoms): 257 to 585 s each on 32 vCPUs (AMD EPYC).", "LAK transmission in our DFT code, 2 runs (106 to 107 atoms): 768 to 1,107 s each on 32 vCPUs (AMD EPYC).", "r²SCAN relaxation of a bicrystal and its third vector, in our DFT code, 2 runs (56 to 57 atoms): 24 to 81 s each on 16 vCPUs (AMD EPYC, Intel Xeon).", "r²SCAN relaxation between two leads, in our DFT code (75 atoms): 34 s on 32 vCPUs (AMD EPYC)."]}